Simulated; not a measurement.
{"formula": "MgSiAsP", "space_group": "I2_12_12_1", "property": "point defect", "of": {"defect": "As vacancy"}, "method": {"name": "DD-RSH-CAM supercell at one k-point, with the atoms held where r²SCAN left them after a search in PBEsol, and corrected for its size", "program": "VASP 6.6.1, with our DFT code for the band gap and the permittivities, and pydefect 0.10.1 for the correction", "known_error": "Seven anion vacancies' levels were 0.2 eV from measured ones on average."}, "notes": ["Charges from +3 to −1 were calculated, in a supercell of 48 atoms whose images lie 10.6 Å apart. There, at one mean-value k-point, away from Γ, VASP relaxed 13 defect structures with PBEsol, and then, with r²SCAN, the best at each charge that the defect held. A relaxation stops, often at its first step in the second functional, once it is predicted to gain under 4 meV more in the first or 8 meV in the second, and that gain is counted. One that runs out of steps may have up to 50 meV left. The size correction (after Kumagai and Oba) uses a static permittivity of 10.3 to 10.7 by axis.", "The remaining notes are on the crystal's structure and ground state.", "The gap in r²SCAN is typically 20 to 30% too narrow, by our tests."], "caution": "Some of these results are doubtful; see the notes after them.", "structure": {"cell": {"a": 5.78, "b": 5.853, "c": 10.44}, "sites": [["Mg", "4c", 0, 0.25, 0.1172], ["Si", "4c", 0, 0.25, 0.621], ["As", "4a", 0.2838, 0, 0.25], ["P", "4b", 0.25, 0.5452, 0]], "relaxed_in": "r²SCAN", "starting_structure": "a calculated one, made by putting other elements into a structure from the Materials Project or the Crystallography Open Database and relaxing it with the learned potential PET-OMat"}, "values": {"host_band_gap_eV": 2.03, "stable_charges": [3, 2, 1, 0, -1], "transition_levels": [{"charges": "+3/+2", "above_valence_band_eV": 0.28, "below_conduction_band_eV": 1.75}, {"charges": "+2/+1", "above_valence_band_eV": 0.34, "below_conduction_band_eV": 1.69}, {"charges": "+1/0", "above_valence_band_eV": 1.0, "below_conduction_band_eV": 1.03}, {"charges": "0/-1", "above_valence_band_eV": 1.32, "below_conduction_band_eV": 0.71}]}, "ground_state": {"method": "r²SCAN", "program": "our DFT code", "energy_above_hull_meV_per_atom": 5, "magnetic_order": "none"}, "notes_on_the_results": {"notes": ["VASP then ran DD-RSH-CAM on five of the defect's structures and on the perfect cell, with the atoms held. Those are the states that were stable in r²SCAN or might become so, and the hybrid hasn't tested any other charge. The valence-band top is the perfect cell's highest level, moved by r²SCAN's step from its k-point to the true top, and the gap of 2.0 eV is DD-RSH-CAM's by our DFT code. DD-RSH-CAM's share of exact exchange falls from 100% at short range to 12% at long range, which is the inverse of the crystal's electronic permittivity, and is half way between at 0.4 Å.", "As the Fermi level rises through the gap, the defect's charge goes from +3 to +2, then +1, then 0, then −1. (+3/+2) lies 0.28 eV above the valence-band top and 1.75 eV below the conduction-band bottom. (+2/+1) lies 0.34 eV above the valence-band top and 1.69 eV below the conduction-band bottom. (+1/0) lies 1.00 eV above the valence-band top and 1.03 eV below the conduction-band bottom. (0/−1) lies 1.32 eV above the valence-band top and 0.71 eV below the conduction-band bottom.", "Counting from the valence-band top, the study from r²SCAN's energies, in HSE06's gap of 1.9 eV, has (+3/+2) at 0.12 eV; (+2/+1) at 0.15 eV; (+1/0) at 0.88 eV; (0/−1) at 1.24 eV. That puts (+3/+2) 1.77 eV, (+2/+1) 1.74 eV, (+1/0) 1.01 eV and (0/−1) 0.65 eV below HSE06's conduction-band bottom.", "At a charge of +3, its 2 nearest Si (at first 2.35 Å away) move about 0.55 Å outwards, and its 2 nearest Mg (at first 2.60 Å away) move about 0.25 Å outwards. At a charge of +2, with one unpaired electron and 46% of the atoms' spin on one Si, its 2 nearest Si (at first 2.35 Å away) move by 0.1 to 0.5 Å outwards, and its 2 nearest Mg (at first 2.60 Å away) move about 0.1 Å outwards. At a charge of +1, its 2 nearest Si (at first 2.35 Å away) move about 0.05 Å inwards, and its 2 nearest Mg (at first 2.60 Å away) move about 0.1 Å inwards. At a charge of 0, with one unpaired electron and 48% of the atoms' spin on two Si, its 2 nearest Si (at first 2.35 Å away) move about 0.1 Å inwards, and its 2 nearest Mg (at first 2.60 Å away) move about 0.4 Å inwards. At a charge of −1, its 2 nearest Si (at first 2.35 Å away) move about 0.2 Å inwards, and its 2 nearest Mg (at first 2.60 Å away) move about 0.55 Å inwards.", "That near the valence-band top, and at so high a charge, (+3/+2) may not lie in the gap at all, given the error of the correction for the cell's size.", "The charge +2 is stable by only 0.03 eV, which is within this method's error, so it may not be stable at all."]}, "run_times": {"this_property": ["Our DFT code, r²SCAN DFPT permittivity and Born charges with their ground state (8 atoms, 96 k-points, further k-points of its own for the field's response): 24 s on 16 vCPUs (AMD EPYC).", "Our DFT code, RPA@r²SCAN dielectric matrix at one q-point with its ground state (8 atoms, 4 k-points, 737 empty bands, 150 eV screening cutoff): 13 s on 16 vCPUs (Intel Xeon).", "Our DFT code, DD-RSH-CAM single point (8 atoms, 4×4×4 k-mesh): 59 s on 16 vCPUs (Intel Xeon Platinum 8124M).", "Our DFT code, DD-RSH-CAM's screened stand-in single point with band energies (8 atoms, 4×4×4 k-mesh, bands at 3 k-points): 63 s on 16 vCPUs (Intel Xeon).", "Our DFT code, r²SCAN single point (8 atoms, 72 k-points): 10 s on 4 vCPUs (AMD EPYC).", "Our DFT code, HSE06 single point with band energies (8 atoms, 4×4×4 k-mesh, bands at 3 k-points): 42 s on 16 vCPUs (AMD EPYC).", "Our DFT code, r²SCAN single point with band energies (8 atoms, 5×5×5 k-mesh, bands at 4 k-points): 11 s on 4 vCPUs (AMD EPYC).", "Our DFT code, r²SCAN DFPT Γ-point phonons, permittivity and Born charges with their ground state (8 atoms, 96 k-points, further k-points of its own for the field's response): 31 s on 16 vCPUs (AMD EPYC).", "pydefect, finite-size charge corrections, 18 runs: 2 s each on 4 vCPUs, summing to 36 s.", "Its runs, timed or not, include those on the perfect crystal, and the semilocal search for the defect's structures."]}}